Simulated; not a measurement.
{"formula": "KMgPO4·H2O", "space_group": "Pmn2_1", "property": "effective masses", "method": {"name": "r²SCAN without spin–orbit coupling or phonons, as the bare bands' conductivity masses, averaged over each edge's carriers at 300 K", "program": "The DFT code and BoltzTraP2 26.3.1", "known_error": "We have no test on bands as narrow as its holes', whose masses depend strongly on the functional, and whose real carriers often hop as small polarons, while in our tests the electrons' masses of 12 semiconductors were 8% off HSE06's."}, "notes": ["A carrier's mass is the harmonic mean over directions.", "The distance to the next band is the least at one k-point, among the states within 0.1 eV of the edge.", "Coordinates of k are in the reciprocal axes of the conventional cell.", "The remaining notes are on the crystal's structure and ground state.", "The gap in r²SCAN is typically 20 to 30% too narrow, by our tests."], "structure": {"cell": {"a": 5.575, "b": 8.227, "c": 4.753}, "sites": [["K", "2a", 0, 0.0414, 0], ["Mg", "2a", 0, 0.4831, 0.1261], ["H", "4b", 0.1394, 0.3017, 0.5499], ["P", "2a", 0, 0.7105, 0.5575], ["O", "2a", 0, 0.2887, 0.4278], ["O", "2a", 0, 0.6798, 0.8748], ["O", "2a", 0, 0.8915, 0.4952], ["O", "4b", 0.2204, 0.6239, 0.4174]], "relaxed_in": "r²SCAN", "starting_structure": "a measured one from the Crystallography Open Database"}, "values": {"electron_mass_mₑ": 0.48, "electron_masses_by_direction_mₑ": {"along a": 0.47, "along c": 0.48, "along b": 0.5}, "electron_density_of_states_mass_mₑ": 0.48, "effective_density_of_conduction_states_at_300_K_per_cm3": 8.3e+18, "conduction_bottom_at": "Γ", "distance_to_the_next_conduction_band_eV": 1.93, "hole_mass_mₑ": 18, "hole_masses_by_direction_mₑ": {"along c": 14, "along a": 19, "along b": 25}, "hole_density_of_states_mass_mₑ": 29, "effective_density_of_valence_states_at_300_K_per_cm3": 4e+21, "valence_top_at": "near k = (0.32, 0, 0.36)", "distance_to_the_next_valence_band_eV": 0.0}, "ground_state": {"method": "r²SCAN", "program": "dft", "energy_above_hull_meV_per_atom": 0, "magnetic_order": "none"}, "run_times": {"this_property": ["r²SCAN single point with band energies, 5 runs (20 atoms, 48 k-points): from 10 s (bands at 54 k-points) to 28 s (bands at 287 k-points) on 16 vCPUs (AMD EPYC), summing to 1.7 min.", "r²SCAN single point with band energies, 2 runs (20 atoms, 48 k-points): 11 s (bands at 1 k-point) and 16 s (bands at 25 k-points) on 4 vCPUs (AMD EPYC).", "BoltzTraP2, band interpolation and Boltzmann transport (20 atoms, 7 bands, 575 irreducible k-points): 18 s on 4 vCPUs (Intel Xeon).", "Together these used 30 vCPU-minutes."]}}